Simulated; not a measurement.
{"formula": "Mg2SnNb2O8", "space_group": "C2/c", "property": "electric field gradients and quadrupole couplings", "method": {"name": "r²SCAN", "program": "dft", "known_error": "In our tests on 74 crystals, 83 quadrupole couplings of various elements lay typically 10% from the measured ones, and within 25% four times in five, though small ones can be far off."}, "notes": ["The gradients are for atoms at rest. Vzz is the tensor's principal value of largest size. A coupling is the size of eQVzz/h, for the isotope's tabulated quadrupole moment Q (Stone, IAEA, INDC(NDS)-0833, 2021). A site's number counts its element's sites in the structure's order.", "Spin–orbit coupling is left out, which can move the gradients at and beside Sn. In our tests it moved some heavy elements' by next to nothing, and Bi's in Bi₂Se₃ by over half.", "The remaining notes are on the crystal's structure and ground state.", "The gap in r²SCAN is typically 20 to 30% too narrow, by our tests."], "caution": "Some of these results are doubtful; see the notes after them.", "values": {"sites": {"Mg": {"Vzz_1e21_V_per_m2": 1.38, "asymmetry": 0.47, "isotope": "25Mg", "quadrupole_coupling_size_MHz": 6.66, "highest_NQR_line_MHz": 1.92}, "Sn": {"Vzz_1e21_V_per_m2": -3.36, "asymmetry": 0.5}, "Nb": {"Vzz_1e21_V_per_m2": 9.32, "asymmetry": 0.71, "Vzz_axis": "at 21° to its shortest bond (to O)", "isotope": "93Nb", "quadrupole_coupling_size_MHz": 72.1, "highest_NQR_line_MHz": 11.5}, "O1": {"Vzz_1e21_V_per_m2": -2.26, "asymmetry": 0.29, "isotope": "17O", "quadrupole_coupling_size_MHz": 1.4, "highest_NQR_line_MHz": 0.412}, "O2": {"Vzz_1e21_V_per_m2": 1.37, "asymmetry": 0.92, "isotope": "17O", "quadrupole_coupling_size_MHz": 0.846, "highest_NQR_line_MHz": 0.227}, "O3": {"Vzz_1e21_V_per_m2": 2.02, "asymmetry": 0.73, "isotope": "17O", "quadrupole_coupling_size_MHz": 1.25, "highest_NQR_line_MHz": 0.346}, "O4": {"Vzz_1e21_V_per_m2": 1.46, "asymmetry": 0.94, "isotope": "17O", "quadrupole_coupling_size_MHz": 0.906, "highest_NQR_line_MHz": 0.242}}}, "structure": {"cell": {"a": 20.671, "b": 5.995, "c": 5.234, "beta": 91.21}, "sites": [["Mg", "8f", 0.2314, 0.1387, 0.2453], ["Sn", "4e", 0, 0.1991, 0.25], ["Nb", "8f", 0.1269, 0.3254, 0.7281], ["O", "8f", 0.0695, 0.1159, 0.6117], ["O", "8f", 0.0834, 0.4186, 0.032], ["O", "8f", 0.1926, 0.3889, 0.4504], ["O", "8f", 0.1957, 0.1456, 0.8825]], "relaxed_in": "r²SCAN", "starting_structure": "a calculated one from the Materials Project"}, "ground_state": {"method": "r²SCAN", "program": "dft", "energy_above_hull_meV_per_atom": 93, "magnetic_order": "none"}, "notes_on_the_results": {"notes": ["By Löwdin's projections, Nb's d orbitals hold 3.07 electrons, and dxy + dx²−y² − (dxz + dyz)/2 − dz² is −0.07, with z along the axis of Vzz. These counts move charge from anions to cations, so they compare only between sites with like neighbours, and to about 0.03 electron. A positive imbalance makes Vzz more positive, but uneven p orbitals, which aren't counted, often outweigh it.", "Where the asymmetry is near 1, Vzz's sign and axis say little."]}, "run_times": {"this_property": ["r²SCAN single point with electric field gradients (26 atoms, 120 k-points): 9 s on 16 vCPUs (AMD EPYC).", "r²SCAN single point (26 atoms, 120 k-points): 17 s on 16 vCPUs (AMD EPYC).", "Together these used 6.9 vCPU-minutes."]}}